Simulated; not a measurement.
{"material": "amorphous Si₇₄P₁₁B₈Al₇ oxide", "family": "silicate glasses and oxynitrides", "design": {"base": "Si", "second": "B", "second_percent": 8, "third": "Al", "third_percent": 7, "fourth": "P", "fourth_percent": 11, "nitrogen": 0}, "nominal_atomic_percent": {"Al": 2.35, "B": 2.68, "O": 66.44, "P": 3.69, "Si": 24.83}, "method": "One cell of this glass, which learned potentials quenched from the melt and DFT then relaxed. One cell's values scatter about the glass's. Springs kept the hot anions from pairing. So fast a quench leaves more disorder than a real glass has, and the composition may really crystallise or unmix. VASP then calculated the cells in r²SCAN+rVV10 at one k-point, without spin. A cell counts as relaxed if no force is over 0.15 eV/Å. A learned potential proposes how the ions follow a strain or a field, and directions in which it slides are pinned. That can leave one cell's modulus a fifth too high. The moduli are Voigt's averages, an upper bound. Neighbours are counted within 1.32 times the cation's usual distance to its three nearest anions, and their means are over the cations. The mean bond length averages each kind of bond's median. The formation energy is from the elements' crystals and molecules, whose runs had their own cutoff and k-meshes, with no correction. The electrons' responses are plain r²SCAN's. The spectrum is of independent electrons on a finer mesh, with the empty bands raised by HSE06's shift. Tauc's line is fitted where α is 30,000 to 200,000 per cm, and no gap is given where it ends well below the cells' lowest transitions. The index is at 633 nm, from ε∞ in a finite field, with that spectrum's dispersion.", "check_against_measurements": {"summary": "Against measurements on dense films and bulk glasses of oxides and oxynitrides, this method's mean error, and its root-mean-square error in a change, were: density 1% low and 5% (45 cases); Young's modulus 18% low and 21% (29 cases); index 1% high and 3% (34 cases); dielectric constant κ 3% low and 37% (76 cases); Tauc gap 13% low and 23% (31 cases, and 1 with no value). Over amorphous materials of all sorts, they were 1% high and 2% for 50 bond lengths, and 1% high and 13% for 53 coordination numbers. No formation energy or thermal conductivity was compared.", "properties": {"density": {"bar": "met", "least_change_taken_as_resolved": "12%"}, "Young's modulus": {"bar": "missed, with an error in a change of 21% (23% among films), against a bar of 11% and 64% for predicting no change", "least_change_taken_as_resolved": "26%"}, "refractive index": {"bar": "missed, with an error in a change of 4.1% among films, against a bar of 3.5% and 19% for predicting no change", "least_change_taken_as_resolved": "7%"}, "dielectric constant κ": {"bar": "missed, with an error in a change of 37% (45% among films), against a bar of 15% and 90% for predicting no change", "least_change_taken_as_resolved": "57%"}, "Tauc gap": {"bar": "missed, with an error in a change of 23%, against a bar of 9% and 39% for predicting no change", "least_change_taken_as_resolved": "26%"}, "mean bond length": {"bar": "missed, with an error in a change of 2.7% among films, against a bar of 2% and 22% for predicting no change", "least_change_taken_as_resolved": "4%"}, "mean coordination number": {"bar": "missed, with an error in a change of 13% (15% among films), against a bar of 10% and 69% for predicting no change", "least_change_taken_as_resolved": "17%"}}}, "atoms_in_the_cell": {"Al": 2, "B": 3, "O": 65, "P": 3, "Si": 25}, "density_g_per_cm3": 2.287, "youngs_modulus_gpa": 61.845, "mean_coordination": 3.939, "mean_bond_length_angstrom": 1.603, "formation_energy_ev_per_atom": -2.861, "static_dielectric_constant": 4.2, "refractive_index": 1.483, "tauc_gap_ev": 7.682, "bulk_modulus_gpa": 34.132, "shear_modulus_gpa": 25.811, "electronic_dielectric_constant": 2.175, "hse06_gap_between_levels_at_gamma_ev": 6.518, "failures": [], "structure_from_the_learned_potential": {"cubic_cell_side_angstrom": 11.18, "positions_angstrom": {"Al": [[0.848, 6.157, 2.59], [1.344, 8.614, 10.276]], "B": [[10.38, 10.607, 11.006], [0.391, 1.642, 10.844], [6.649, 0.193, 9.997]], "O": [[8.921, 8.731, 3.751], [3.926, 1.608, 2.901], [9.167, 10.164, 0.338], [1.96, 8.31, 8.446], [5.244, 3.287, 4.487], [7.673, 7.658, 10.425], [1.577, 1.651, 7.026], [6.95, 10.128, 1.808], [0.667, 4.6, 10.284], [10.504, 1.455, 5.947], [3.098, 6.255, 7.308], [6.365, 0.873, 8.843], [0.901, 5.153, 6.719], [4.38, 10.376, 2.546], [5.072, 4.393, 6.845], [1.384, 0.846, 4.633], [1.39, 9.395, 4.037], [1.216, 7.584, 6.051], [9.571, 5.941, 10.504], [10.003, 10.049, 5.789], [7.028, 5.054, 2.996], [5.959, 8.355, 5.81], [0.152, 9.841, 10.47], [0.797, 2.459, 0.651], [2.503, 6.53, 2.285], [0.881, 5.404, 4.211], [0.237, 4.827, 1.67], [6.5, 1.37, 3.437], [3.5, 6.511, 10.985], [10.555, 0.789, 11.084], [8.613, 3.05, 3.747], [2.056, 0.091, 2.266], [11.019, 11.118, 7.961], [10.932, 7.446, 2.816], [10.675, 10.774, 3.227], [0.281, 6.523, 8.551], [4.41, 9.431, 7.713], [8.588, 7.081, 1.643], [5.175, 7.81, 9.609], [8.613, 1.059, 1.941], [2.958, 9.048, 10.729], [5.771, 3.217, 1.758], [4.786, 6.205, 5.062], [5.12, 8.43, 0.871], [6.596, 2.252, 6.591], [2.897, 4.463, 5.402], [2.42, 10.937, 8.714], [0.963, 1.76, 9.588], [3.516, 8.35, 4.822], [4.871, 5.601, 1.75], [7.01, 8.788, 8.061], [0.827, 3.173, 5.146], [8.523, 0.584, 7.398], [7.409, 4.491, 5.518], [7.185, 5.259, 0.397], [3.821, 0.668, 0.511], [2.695, 4.273, 0.871], [6.433, 10.04, 10.18], [0.689, 7.184, 10.987], [9.128, 5.922, 4.012], [6.245, 10.839, 6.51], [7.25, 0.835, 11.023], [2.228, 9.942, 6.409], [8.525, 0.284, 4.38], [5.69, 8.232, 3.311]], "P": [[0.804, 1.751, 5.711], [1.37, 4.662, 5.379], [3.587, 0.404, 1.918]], "Si": [[11.151, 6.058, 10.102], [9.377, 7.279, 3.052], [8.288, 6.47, 0.164], [6.614, 8.531, 9.615], [5.339, 2.428, 3.108], [9.496, 10.162, 4.22], [2.832, 9.609, 7.882], [9.917, 0.122, 6.803], [6.235, 4.786, 1.633], [6.095, 3.596, 5.855], [4.139, 7.982, 10.843], [3.982, 5.419, 6.232], [7.985, 11.097, 0.973], [8.131, 4.63, 4.061], [1.075, 10.843, 3.476], [1.103, 4.047, 0.58], [1.474, 6.738, 7.452], [1.184, 0.724, 8.412], [6.916, 0.87, 7.333], [4.994, 7.766, 4.68], [8.108, 1.521, 3.39], [5.581, 9.313, 2.106], [5.888, 9.353, 7.04], [3.361, 5.72, 1.206], [2.063, 8.75, 5.328]]}}, "structure_relaxed_by_dft": {"cubic_cell_side_angstrom": 11.174, "positions_angstrom": {"Al": [[0.86, 6.177, 2.601], [1.343, 8.587, 10.256]], "B": [[10.376, 10.555, 10.997], [0.418, 1.62, 10.881], [6.622, 0.196, 9.979]], "O": [[8.897, 8.724, 3.738], [3.927, 1.605, 2.888], [9.135, 10.149, 0.307], [1.971, 8.309, 8.443], [5.242, 3.295, 4.471], [7.668, 7.672, 10.426], [1.557, 1.656, 7.019], [6.937, 10.134, 1.805], [0.671, 4.59, 10.295], [10.476, 1.442, 5.946], [3.1, 6.257, 7.288], [6.338, 0.838, 8.805], [0.88, 5.179, 6.707], [4.367, 10.37, 2.547], [5.083, 4.393, 6.834], [1.358, 0.873, 4.622], [1.393, 9.418, 4.038], [1.218, 7.603, 6.045], [9.573, 5.954, 10.496], [10.011, 10.033, 5.768], [7.048, 5.041, 2.981], [5.939, 8.268, 5.852], [0.104, 9.763, 10.407], [0.82, 2.463, 0.681], [2.51, 6.563, 2.287], [0.927, 5.41, 4.207], [0.241, 4.847, 1.684], [6.505, 1.382, 3.411], [3.512, 6.502, 10.984], [10.63, 0.721, 0.0], [8.635, 3.043, 3.741], [2.061, 0.102, 2.265], [11.014, 11.112, 7.955], [10.936, 7.464, 2.821], [10.66, 10.769, 3.208], [0.299, 6.526, 8.56], [4.412, 9.435, 7.713], [8.596, 7.079, 1.637], [5.171, 7.81, 9.607], [8.619, 1.052, 1.928], [2.948, 9.043, 10.726], [5.755, 3.225, 1.74], [4.73, 6.177, 5.008], [5.108, 8.417, 0.888], [6.592, 2.23, 6.553], [2.877, 4.411, 5.438], [2.421, 10.945, 8.719], [0.945, 1.75, 9.604], [3.523, 8.375, 4.823], [4.879, 5.617, 1.775], [7.015, 8.82, 8.07], [0.775, 3.191, 5.174], [8.501, 0.541, 7.387], [7.414, 4.487, 5.504], [7.176, 5.272, 0.386], [3.826, 0.654, 0.507], [2.699, 4.284, 0.905], [6.392, 10.039, 10.199], [0.72, 7.16, 11.004], [9.144, 5.917, 4.001], [6.236, 10.808, 6.455], [7.235, 0.846, 11.001], [2.231, 9.959, 6.412], [8.517, 0.282, 4.371], [5.703, 8.248, 3.332]], "P": [[0.773, 1.757, 5.711], [1.362, 4.659, 5.384], [3.584, 0.403, 1.914]], "Si": [[11.157, 6.053, 10.107], [9.379, 7.279, 3.048], [8.284, 6.478, 0.159], [6.606, 8.543, 9.617], [5.334, 2.433, 3.095], [9.485, 10.152, 4.206], [2.836, 9.621, 7.884], [9.904, 0.099, 6.801], [6.234, 4.791, 1.627], [6.101, 3.59, 5.842], [4.134, 7.982, 10.842], [3.977, 5.398, 6.22], [7.971, 11.094, 0.959], [8.149, 4.622, 4.054], [1.065, 10.855, 3.463], [1.108, 4.05, 0.603], [1.477, 6.747, 7.442], [1.179, 0.733, 8.413], [6.899, 0.845, 7.296], [4.983, 7.744, 4.677], [8.115, 1.521, 3.376], [5.575, 9.313, 2.115], [5.884, 9.334, 7.027], [3.37, 5.733, 1.223], [2.068, 8.771, 5.325]]}}, "run_times": ["melt and quench on the learned potential PET-MAD-S 1.6 (with VASP's single points, to correct its pressure), 6 runs (98 to 104 atoms): 6,299 to 17,530 s each on 4 vCPUs (AMD EPYC).", "r²SCAN+rVV10 relaxation in VASP, 6 runs (98 to 104 atoms): 308 to 650 s each on 16 vCPUs (AMD EPYC).", "r²SCAN response to a field in VASP, 4 runs (98 to 104 atoms): 1,362 to 2,126 s each on 16 vCPUs (AMD EPYC).", "r²SCAN+rVV10 force constants in VASP, 4 runs (98 to 104 atoms): 585 to 857 s each on 16 vCPUs (AMD EPYC, Intel Xeon).", "r²SCAN+rVV10 elastic constants in VASP, 6 runs (98 to 104 atoms): 996 to 1,556 s each on 16 vCPUs (AMD EPYC).", "HSE06 levels in VASP, 4 runs (98 to 104 atoms): 162 to 208 s each on 16 vCPUs (AMD EPYC, Intel Xeon).", "r²SCAN optical spectrum in VASP, 4 runs (98 to 104 atoms): 327 to 828 s each on 16 vCPUs (AMD EPYC, Intel Xeon).", "r²SCAN response to a field in VASP (again, by damped steps, as the Born charges had missed their sum rule), 3 runs (98 to 104 atoms): 1,257 to 3,255 s each on 16 vCPUs (AMD EPYC, Intel Xeon)."]}